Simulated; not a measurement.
{"material": "amorphous HfO₂", "defect": "Y in place of Hf", "method": "These results are calculated by density functional theory, in the hybrid HSE06 unless a key names another functional. The film is modelled by 6 periodic cells, with no surface, which were chosen from 12 for a low energy and a wide gap. First the learned potential PET-MAD-S 1.6 quenched them from the melt at about 70 K/ps, with springs to keep hot anions from pairing. r²SCAN then aged each by keeping whichever of over 100 local disturbances lowered it, and r²SCAN+rVV10 relaxed it to zero stress. Plain r²SCAN then relaxed its atoms once more. Each site is a random Hf atom of a cell. The film only relaxes about the defect, and isn't melted or annealed with it, so an impurity that was there during growth may be bonded otherwise. Our plane-wave PAW DFT code relaxed each charge at fixed volume and spin, first in r²SCAN (500 eV) from distorted starts and from the neighbouring charges' structures, and then in HSE06 (450 eV) from the best of those, at Γ. Spin–orbit coupling and zero-point motion are left out. Charged cells have Kumagai and Oba's correction, and vertical levels that of Gake et al., both in our own code, with the film's dielectric constants from perturbation theory in r²SCAN, at Γ in one to three of its cells.", "known_error": "In our tests, mostly on vacancies, H and main-group guests in oxides and nitrides, a site's thermodynamic level in HSE06 moved by 0.05 eV in VASP at the same structures (root mean square), by 0.2 in a cell four times as large, and by 0.2 with 60% more starts, which moved a mean of six sites by 0.1. Most hardly moved, and a few by 1 eV or more. Those starts moved HSE06's vertical levels by 0.4 eV, and formation energies in both HSE06 and r²SCAN by 0.2, apart from two sites in Si₃N₄. Where we compared them, HSE06's gaps of such cells lay from about 1.5 eV under measured ones (SiO₂ and AlN) to about 1 over (Nb₂O₅), so whether a level near an edge is in a real film's gap isn't settled.", "check_against_measurements": "In HSE06, eleven vertical levels in amorphous oxides were 0.9 eV from measured absorption, photoemission and detrapping energies (root mean square), which misses our bar of 0.6, though an absorption also has the attraction that these leave out. The error in a change was 1.2 eV, against 2.1 for predicting none. HSE06's thermodynamic levels in two silicate glasses failed against redox potentials in melts: under 80% of pairs were in order, and changes were worse than predicting none. A melt compensates each charge and these cells don't, and the errors follow the defect's charge, by about 1 eV for each unit.", "definitions": "A level is the Fermi level at which two relaxed charges are equal in energy, whatever barrier lies between them. A vertical level keeps the atoms of its first charge, and has no attraction between electron and hole. Each method's edges are its own highest filled and lowest empty levels of the same cell with nothing added. They can be tail states, and they and the film's own traps can lie on the miscoordinated atoms that a fast quench leaves. U is the level at which a charge gains an electron less that at which it loses one. It is given only at sites where every carrier is on or beside the defect, and the spin on the Y changes in both steps with no bond between anions made or broken, so its mean needn't be the difference of the mean levels. A carrier counts as spread if under about half of it lies in a sphere of 15 atoms' volume. So small a cell can't hold a shallow, hydrogen-like state. A state with no unpaired electron is spin-restricted. Each method has its own state of each charge, which is the lowest that it found, except that one with a spread carrier has to be 0.7 eV lower to count, and one with a carrier trapped elsewhere 0.5 eV. Charges that weren't tried can be lower, as the film itself can trap further carriers. A bond is any contact within 0.45 Å of the covalent radii's sum that no third atom bridges at over 80°. Formation energies have the Fermi level at the method's own valence edge, and exchange atoms with hcp Y and hcp Hf. They leave out what the glass itself gained, where undoing the defect shows a gain. If the Y held all the change, its formal valence would be the charge plus 4. An atom's spin or share is that in its Voronoi cell.", "charges_tried": ["0", "−1"], "site": "2 of 6", "place_angstrom": [4.11, 7.13, 1.28], "bonds_of_the_Hf_that_was_there_in_r2scan": "O at 2.03, O at 2.05, O at 2.05, O at 2.15, O at 2.20, O at 2.20, O at 2.35, O at 2.50 Å", "the_host_cells_atoms_by_number_of_bonds_in_r2scan": {"Hf": {"6": 9, "7": 20, "8": 6, "9": 1}, "O": {"2": 1, "3": 37, "4": 32, "5": 2}}, "structure_before_relaxing_made_from_the_r2scan_host": {"lattice_angstrom": [[10.716, 0.198, -0.135], [0.195, 10.856, 0.181], [-0.131, 0.181, 10.721]], "positions_angstrom": {"Hf1": [1.67, 3.96, 5.41], "Hf2": [6.84, 9.04, 3.73], "Hf3": [1.4, 0.49, 5.13], "Hf4": [10.37, 1.7, 2.47], "Hf5": [6.75, 5.89, 2.44], "Hf6": [5.94, 1.47, 8.75], "Hf7": [9.3, 11.17, 10.78], "Hf8": [10.06, 5.91, 7.61], "Hf9": [9.34, 3.9, 4.69], "Hf10": [2.89, 4.46, 9.14], "Hf11": [5.9, 4.32, 7.35], "Hf12": [5.94, 4.17, 10.67], "Hf13": [2.96, 1.64, 7.52], "Hf14": [10.06, 9.2, 4.92], "Hf15": [5.26, 6.97, 9.06], "Hf16": [3.14, 9.58, 9.57], "Hf17": [7.66, 6.71, 5.67], "Hf18": [6.6, 9.41, 0.5], "Hf19": [2.44, 4.19, 1.81], "Hf20": [4.82, 9.37, 6.46], "Hf21": [9.97, 4.2, 0.06], "Hf22": [1.61, 8.99, 2.24], "Hf23": [10.19, 6.52, 2.88], "Hf24": [7.77, 9.19, 8.01], "Hf25": [6.88, 1.93, 2.2], "Hf26": [0.23, 10.12, 8.13], "Hf27": [4.4, 6.13, 4.87], "Hf28": [2.0, 7.46, 6.84], "Hf29": [1.72, 1.21, 0.14], "Hf30": [8.98, 7.84, 10.76], "Hf31": [9.47, 2.66, 7.6], "Hf32": [4.57, 2.64, 4.63], "Hf33": [1.31, 6.86, 10.36], "Hf34": [4.22, 10.75, 2.73], "Hf35": [7.54, 0.67, 5.51], "O36": [5.91, 6.32, 6.53], "O37": [1.08, 9.46, 6.24], "O38": [8.3, 10.36, 4.19], "O39": [10.89, 7.74, 1.1], "O40": [1.42, 5.94, 8.25], "O41": [3.9, 3.96, 0.49], "O42": [8.36, 4.91, 6.44], "O43": [4.77, 8.72, 10.52], "O44": [1.63, 2.27, 1.87], "O45": [2.92, 12.92, 5.52], "O46": [9.86, 4.17, 8.78], "O47": [5.77, 6.01, 0.48], "O48": [3.08, 4.05, 3.8], "O49": [10.38, 2.18, 0.23], "O50": [2.34, 2.45, 9.4], "O51": [8.77, 2.79, 3.06], "O52": [10.02, 6.48, 9.68], "O53": [5.26, 10.09, 4.49], "O54": [4.22, 5.5, 7.98], "O55": [8.57, 6.46, 1.55], "O56": [6.48, 1.84, 4.32], "O57": [3.57, 8.38, 7.98], "O58": [6.67, 10.97, 7.29], "O59": [7.33, 10.84, 9.79], "O60": [0.13, 5.08, 4.43], "O61": [7.0, 8.8, 5.87], "O62": [0.42, 2.4, 4.34], "O63": [8.83, 2.14, 5.75], "O64": [1.35, 4.74, 10.56], "O65": [10.68, 10.97, 4.02], "O66": [6.36, 8.0, 1.96], "O67": [7.37, 2.75, 7.96], "O68": [8.59, 9.35, 1.06], "O69": [3.64, 8.67, 2.54], "O70": [2.53, 3.62, 7.25], "O71": [4.54, 1.8, 2.78], "O72": [8.55, 0.98, 1.52], "O73": [10.65, 4.05, 6.44], "O74": [2.51, 5.83, 5.66], "O75": [3.22, 0.0, 0.67], "O76": [6.55, 5.36, 8.98], "O77": [4.63, 5.95, 2.85], "O78": [8.79, 7.82, 4.11], "O79": [1.26, 8.44, 8.75], "O80": [4.18, 0.38, 8.78], "O81": [0.54, 10.55, 1.32], "O82": [3.32, 10.74, 6.54], "O83": [2.19, -0.24, 3.37], "O84": [8.21, 5.38, 3.88], "O85": [5.37, 4.34, 5.25], "O86": [2.31, 6.24, 1.68], "O87": [6.34, 3.89, 2.11], "O88": [6.27, 7.04, 4.18], "O89": [4.9, 2.24, 6.76], "O90": [5.87, 8.63, 8.04], "O91": [10.81, 4.87, 1.8], "O92": [6.27, 1.91, 0.17], "O93": [0.72, 1.14, 7.0], "O94": [8.09, 4.01, 0.23], "O95": [6.27, 10.57, 2.16], "O96": [10.72, 7.36, 6.23], "O97": [2.37, 8.43, 0.4], "O98": [3.75, 7.97, 5.53], "O99": [9.25, 10.14, 6.7], "O100": [8.51, 7.34, 7.49], "O101": [0.61, 8.02, 3.7], "O102": [9.55, 9.42, 9.36], "O103": [4.92, 3.32, 8.99], "O104": [7.22, 8.08, 9.89], "O105": [3.35, 6.57, 10.04], "O106": [1.63, 10.9, 9.43], "O107": [9.58, 1.03, 8.72], "Y108": [4.11, 7.13, 1.28]}}, "gap_in_hse06_ev": 5.43, "gap_in_r2scan_ev": 4.33, "levels": [{"charges": "0/−1", "above_valence_edge_in_hse06_ev": 1.1, "below_conduction_edge_in_hse06_ev": 4.34, "above_valence_edge_in_r2scan_ev": 0.44, "notes_on_hse06": ["Here the spin changes on the atoms beside the Y, and hardly on the Y itself."]}], "vertical_levels": [{"from_charge": "0", "to_charge": "−1", "above_valence_edge_in_hse06_ev": 3.06, "below_conduction_edge_in_hse06_ev": 2.37}], "states_in_hse06": [{"charge": "0", "unpaired_electrons": 1, "carriers": "on or beside the defect", "lowest_of_the_charges_tried_at_fermi_levels": "below 1.10 eV", "formation_energy_in_r2scan_ev": 2.45, "bonds_of_the_added_Y": "O at 2.15, O at 2.21, O at 2.24, O at 2.31, O at 2.31, O at 2.33, O at 2.42, O at 2.75 Å", "atoms_with_most_spin": [{"atom": "O77", "spin": 0.49, "from_the_added_atom_angstrom": 2.2, "bonds": "Hf at 2.06, Y at 2.24, Hf at 2.26 Å"}, {"atom": "O88", "spin": 0.44, "from_the_added_atom_angstrom": 3.4, "bonds": "Hf at 2.07, Hf at 2.07, Hf at 2.18 Å"}], "other_minima": [{"uncorrected_energy_over_this_in_hse06_ev": 0.63, "unpaired_electrons": 1}], "unpaired_electrons_tried_in_either_method": [1], "starts": {"HSE06": 3, "r²SCAN": 9}, "largest_force_ev_per_angstrom": 0.018, "relaxed_positions_of_atoms_that_moved_over_0.15_angstrom": {"Hf5": [7.16, 5.68, 2.11], "Hf18": [6.66, 9.27, 0.52], "Hf19": [2.42, 4.01, 1.82], "Hf22": [1.7, 9.12, 2.11], "Hf23": [10.94, 6.43, 2.66], "Hf30": [9.11, 7.9, 10.83], "Hf33": [1.36, 6.95, 10.12], "O39": [11.11, 7.79, 0.93], "O44": [1.71, 2.11, 1.83], "O55": [9.1, 6.43, 1.69], "O66": [6.7, 7.85, 1.98], "O75": [3.07, -0.08, 0.7], "O77": [5.12, 5.88, 3.06], "O78": [8.64, 7.91, 4.22], "O81": [0.49, 10.57, 1.18], "O84": [7.88, 5.34, 3.99], "O85": [5.28, 4.25, 5.35], "O86": [2.2, 6.06, 2.18], "O88": [5.96, 7.32, 4.31], "O91": [10.97, 4.48, 1.85], "O92": [6.49, 1.93, 0.11], "O94": [8.06, 4.47, 0.5], "O101": [0.63, 8.16, 3.58], "O106": [1.76, 10.9, 9.27], "Y108": [4.15, 7.0, 1.39]}}, {"charge": "−1", "unpaired_electrons": 0, "lowest_of_the_charges_tried_at_fermi_levels": "above 1.10 eV", "formation_energy_in_r2scan_ev": 2.89, "correction_included_in_hse06_ev": 0.16, "bonds_of_the_added_Y": "O at 2.15, O at 2.16, O at 2.26, O at 2.26, O at 2.34, O at 2.34, O at 2.39, O at 2.75 Å", "unpaired_electrons_tried_in_either_method": [0], "starts": {"HSE06": 1, "r²SCAN": 7}, "largest_force_ev_per_angstrom": 0.019, "relaxed_positions_of_atoms_that_moved_over_0.15_angstrom": {"Hf23": [10.79, 6.38, 2.63], "Hf33": [1.29, 6.95, 10.16], "O39": [10.97, 7.77, 0.94], "O44": [1.75, 2.14, 1.84], "O55": [8.91, 6.27, 1.65], "O66": [6.6, 7.94, 1.95], "O77": [4.74, 5.76, 2.95], "O84": [7.91, 5.27, 4.06], "O85": [5.26, 4.28, 5.33], "O86": [2.06, 6.11, 2.12], "O91": [10.94, 4.45, 1.85]}}]}